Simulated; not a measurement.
{"formula": "KPO3", "space_group": "P2_1/c", "property": "band gap", "method": {"name": "HSE06, without phonons or spin–orbit coupling, but for the values that name the coupling", "program": "dft"}, "structure": {"cell": {"a": 10.27, "b": 4.562, "c": 14.079, "beta": 101.05}, "sites": [["K", "4e", 0.0661, 0.2198, 0.1735], ["K", "4e", 0.3944, 0.7361, 0.6314], ["P", "4e", 0.2157, 0.2006, 0.4448], ["P", "4e", 0.3122, 0.6988, 0.3475], ["O", "4e", 0.0826, 0.2238, 0.3815], ["O", "4e", 0.2002, 0.7173, 0.2631], ["O", "4e", 0.236, 0.2289, 0.0495], ["O", "4e", 0.276, 0.6249, 0.939], ["O", "4e", 0.3238, 0.1236, 0.8954], ["O", "4e", 0.448, 0.7255, 0.8335]], "relaxed_in": "r²SCAN", "starting_structure": "a calculated one from the Materials Project"}, "values": {"band_gap_eV": 7.02, "gap_type": "direct", "valence_top_at": "Γ", "conduction_bottom_at": "Γ", "least_direct_gap_eV": 7.02, "band_gap_with_spin_orbit_eV": 7.02}, "ground_state": {"method": "r²SCAN", "program": "dft", "energy_above_hull_meV_per_atom": 0, "band_gap_eV": 5.89, "magnetic_order": "none"}, "notes_on_the_results": {"notes": ["Spin–orbit coupling doesn't change the gap in r²SCAN on this structure, and so is taken not to change HSE06's."], "on_the_method": {"known_error": "In our tests on 19 crystals other than halides to which it gave over 6 eV, HSE06 missed the measured gap, mostly an edge of absorption, by 0.65 eV on average, and was usually too narrow."}}, "run_times": {"this_property": ["HSE06 single point with band energies (40 atoms, 8 k-points, bands at 4 k-points): 47 s on 16 vCPUs (AMD EPYC).", "r²SCAN+SOC single point with band energies (40 atoms, 16 k-points, with a search for the band edges over many further k-points): 33 s on 16 vCPUs (AMD EPYC).", "Together these used 21 vCPU-minutes.", "Of these, the runs added for a study of the band edges with spin–orbit coupling (methods run: r²SCAN+SOC) used 8.8 vCPU-minutes.", "A calculation may also rest on runs that weren't added for it."]}}